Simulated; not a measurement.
{"formula": "AlSCl7", "space_group": "Pc", "property": "band gap", "method": {"name": "HSE06, without phonons or spin–orbit coupling, but for the values that name the coupling", "program": "dft", "known_error": "In our tests on crystals of molecules or rare-gas atoms, HSE06's gap was 2 to 4.6 eV narrower than our G₀W₀'s and 3.8 narrower than one measured band gap, though 0.3 above one edge of absorption."}, "notes": ["HSE06's band edges were sought on its k-mesh, at points where the ground state's bands lie at or near their edges, and where its own levels pointed to a narrower gap. So a place that symmetry doesn't fix is usually taken from those bands, and is only rough.", "Coordinates of k are in the reciprocal axes of the conventional cell."], "structure": {"cell": {"a": 6.55, "b": 6.236, "c": 12.292, "beta": 102.38}, "sites": [["Al", "2a", 0, 0.0054, 0], ["S", "2a", 0.3429, 0.4179, 0.1602], ["Cl", "2a", 0.2744, 0.3763, 0.7729], ["Cl", "2a", 0.3106, 0.0788, 0.9778], ["Cl", "2a", 0.5152, 0.1991, 0.2594], ["Cl", "2a", 0.565, 0.426, 0.6005], ["Cl", "2a", 0.7739, 0.1606, 0.8736], ["Cl", "2a", 0.9739, 0.1225, 0.1609], ["Cl", "2a", 0.9635, 0.3364, 0.4913]], "relaxed_in": "r²SCAN+rVV10", "starting_structure": "a calculated one from the Materials Project"}, "values": {"band_gap_eV": 4.07, "gap_type": "indirect, but nearly direct", "valence_top_at": "near k = (0, 0.33, 0)", "conduction_bottom_at": "near k = (0.5, 0.2, 0)", "least_direct_gap_eV": 4.09, "least_direct_gap_at": "zone-boundary point k = (0.5, 0.5, 0)", "band_gap_with_spin_orbit_eV": 4.06}, "ground_state": {"method": "r²SCAN+rVV10", "program": "dft", "energy_above_hull_meV_per_atom": 0, "band_gap_eV": 3.12, "magnetic_order": "none"}, "notes_on_the_results": {"notes": ["The gap with spin–orbit coupling is HSE06's, less the 0.01 eV that the coupling takes from the gap in r²SCAN on this structure."]}, "run_times": {"this_property": ["HSE06 single point with band energies (18 atoms, 12 k-points, bands at 9 k-points): 25 s on 16 vCPUs (Intel Xeon).", "r²SCAN single point (18 atoms, 24 k-points): 16 s on 4 vCPUs (AMD EPYC).", "r²SCAN single point (18 atoms, 90 k-points): 15 s on 16 vCPUs (AMD EPYC).", "r²SCAN single point with band energies, 2 runs (18 atoms, 24 k-points): 12 s (bands at 33 k-points) and 15 s (bands at 72 k-points) on 16 vCPUs (AMD EPYC).", "r²SCAN+SOC single point with band energies (18 atoms, 24 k-points, with a search for the band edges over many further k-points): 85 s on 16 vCPUs (AMD EPYC).", "Together these used 42 vCPU-minutes.", "Of these, the runs added for a study of the band edges with spin–orbit coupling (methods run: r²SCAN, r²SCAN+SOC) used 35 vCPU-minutes.", "A calculation may also rest on runs that weren't added for it."]}}